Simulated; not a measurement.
{"formula": "NaYb(BH4)4", "space_group": "C2/c", "property": "magnetic ground state among collinear orders", "method": {"name": "r²SCAN", "program": "dft", "known_error": "On compounds of Ce, Yb and the actinides in our tests, it told rightly whether a magnet has a net moment or is an antiferromagnet in 29 of 41, and gave moments to 30 of 43 that have no magnetic order."}, "notes": ["The moments are spins alone, and a site's is that within a sphere whose radius is about 0.4 of its atom's shortest bond.", "The values with spin–orbit coupling rest on a further run, with no atom moved and the spins started along c. All the others leave it out.", "r²SCAN binds trivalent Yb too weakly, by about 0.6 eV for each Yb atom beyond its usual error, and divalent YbCl₂ by 0.4, in our tests against measurement. It also puts Yb's filled 4f levels too high, which narrows the gap of a compound of divalent Yb or closes it.", "Beside the open 4f shell of trivalent Ce, Eu or Yb, the gap in r²SCAN usually opens at the 4f levels, and was 4 to 8 times too narrow in our tests on five oxides.", "With spin–orbit coupling a gap in r²SCAN is usually too narrow, so it needn't be nearer the real one than the gap without."], "caution": "Some of these results are doubtful; see the notes after them.", "structure": {"cell": {"a": 8.362, "b": 11.994, "c": 8.875, "beta": 90.49}, "sites": [["Na", "4a", 0, 0, 0], ["Yb", "4e", 0, 0.3521, 0.25], ["B", "8f", 0.0174, 0.2338, 0.4697], ["B", "8f", 0.2381, 0.4677, 0.2382], ["H", "8f", 0.011, 0.332, 0.9987], ["H", "8f", 0.0349, 0.1801, 0.5824], ["H", "8f", 0.0934, 0.2013, 0.1117], ["H", "8f", 0.1304, 0.494, 0.6585], ["H", "8f", 0.1397, 0.2342, 0.3928], ["H", "8f", 0.1421, 0.0226, 0.2697], ["H", "8f", 0.1881, 0.464, 0.3683], ["H", "8f", 0.2394, 0.1298, 0.8006]], "relaxed_in": "r²SCAN", "starting_structure": "a measured one from the Crystallography Open Database"}, "values": {"magnetic_order": "ferromagnetic", "kind_of_order_is_decided_in_this_method": false, "net_moment_μB_per_formula_unit": 1.0, "magnetisation_T": 0.052, "site_moments_μB": {"Yb": 0.9}, "with_spin_orbit": {"sizes_of_spin_moments_μB": {"Yb": 0.83}, "net_spin_moment_μB_per_formula_unit": 0.92}, "without_it_on_the_same_k_points": {"sizes_of_spin_moments_μB": {"Yb": 0.9}, "net_spin_moment_μB_per_formula_unit": 1.0}, "list_of_orders_from_another_structure_or_filling": [{"order": "spins opposed in half of the Yb–Yb pairs at 5.77 Å, half at 6.59 Å and half at 7.32 Å", "energy_meV_per_magnetic_atom": -137}, {"order": "spins opposed in none of the Yb–Yb pairs at 5.77 Å, half at 6.59 Å and half at 7.32 Å", "energy_meV_per_magnetic_atom": -65}, {"order": "spins opposed in half of the Yb–Yb pairs at 5.77 Å, half at 6.59 Å and none at 7.32 Å", "energy_meV_per_magnetic_atom": -60}, {"order": "spins opposed in none of the Yb–Yb pairs at 5.77 Å, all at 6.59 Å and all at 7.32 Å", "energy_meV_per_magnetic_atom": -60}, {"order": "spins opposed in all of the Yb–Yb pairs at 5.77 Å, none at 6.59 Å and all at 7.32 Å", "energy_meV_per_magnetic_atom": -12.3}, {"order": "parallel spins", "energy_meV_per_magnetic_atom": 0}]}, "ground_state": {"method": "r²SCAN", "program": "dft", "energy_above_hull_meV_per_atom": 36}, "notes_on_the_results": {"notes": ["By their coarse meshes of k-points, the list's energies can be several meV off.", "The crystal's relaxation began in space group Cmcm with 44 atoms in the primitive cell, and didn't keep that symmetry.", "The magnetic order is undecided, since the lowest states are too close to rank with confidence. One of them has opposed spins and no net moment, and the values are for another.", "This is the lowest state found from ten collinear starts. The list's distances and energies, per Yb, are from rougher runs with fewer k-points, on the structure to which parallel spins first relaxed. With the two compared states relaxed and with the full k-points, the best other state (spins opposed in all of the pairs at 5.77 Å, all at 6.59 Å and none at 7.32 Å) lies within 0.1 meV per Yb of it. The gap depends on the order: in r²SCAN and on the same k-points, another state, with opposed spins and no net moment, has a gap that is 0.07 eV wider. The list leaves out further states, from −12.3 up.", "Parallel spins gain 145 meV per Yb by a distortion that changes the crystal's symmetry, to which an opposed order led, and the comparison allows for that. Much of that gain may come from another filling of the f orbitals, and not from the atoms' moves.", "The list is from before parallel spins gained 145 meV per Yb, so its differences hold much of that gain, and aren't couplings of the spins."]}}